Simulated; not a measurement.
{"formula": "BaZnTe2O7", "space_group": "Ama2", "property": "effective masses", "method": {"name": "r²SCAN without spin–orbit coupling or phonons, as the bare bands' conductivity masses, averaged over each edge's carriers at 300 K", "program": "The DFT code and BoltzTraP2 26.3.1", "known_error": "In our tests against HSE06 with spin–orbit coupling, r²SCAN's mean masses were 8% off for the electrons of 12 semiconductors and 13% off for the holes of nine, which were mostly too light."}, "notes": ["A carrier's mass is the harmonic mean over directions.", "The distance to the next band is the least at one k-point, among the states within 0.1 eV of the edge.", "Coordinates of k are in the reciprocal axes of the conventional cell.", "The remaining notes are on the crystal's structure and ground state.", "The gap of an oxide of Zn, Cd, In or tetravalent Sn in r²SCAN is often half the real one."], "structure": {"cell": {"a": 5.56, "b": 15.405, "c": 7.323}, "sites": [["Ba", "4b", 0.25, 0.2105, 0], ["Zn", "4b", 0.25, 0.1152, 0.4838], ["Te", "4b", 0.25, 0.4223, 0.7385], ["Te", "4b", 0.25, 0.4266, 0.2547], ["O", "4a", 0, 0, 0.1287], ["O", "4b", 0.25, 0.3654, 0.4985], ["O", "4b", 0.25, 0.4841, 0.9669], ["O", "8c", 0.006, 0.1443, 0.6894], ["O", "8c", 0.0061, 0.3442, 0.8092]], "relaxed_in": "r²SCAN", "starting_structure": "a measured one from the Crystallography Open Database"}, "values": {"electron_mass_mₑ": 1.1, "electron_masses_by_direction_mₑ": {"along a": 0.48, "along b": 2.7, "along c": 4.6}, "electron_density_of_states_mass_mₑ": 3.0, "effective_density_of_conduction_states_at_300_K_per_cm3": 1.3e+20, "conduction_bottom_at": "near k = (0, 0, 0.34)", "distance_to_the_next_conduction_band_eV": 0.69, "hole_mass_mₑ": 1.6, "hole_masses_by_direction_mₑ": {"along a": 0.66, "along c": 3.1, "along b": 26}, "hole_density_of_states_mass_mₑ": 3.7, "effective_density_of_valence_states_at_300_K_per_cm3": 1.8e+20, "valence_top_at": "near k = (0, 0, 0.55)", "distance_to_the_next_valence_band_eV": 0.0}, "ground_state": {"method": "r²SCAN", "program": "dft", "energy_above_hull_meV_per_atom": 0, "magnetic_order": "none"}, "run_times": {"this_property": ["r²SCAN single point with band energies, 6 runs (22 atoms, 36 k-points): from 13 s (bands at 36 k-points) to 64 s (bands at 320 k-points) on 16 vCPUs (AMD EPYC), summing to 3.6 min.", "r²SCAN single point with band energies (22 atoms, 36 k-points, bands at 2 k-points): 15 s on 4 vCPUs (AMD EPYC).", "BoltzTraP2, band interpolation and Boltzmann transport (22 atoms, 4 bands, 560 irreducible k-points): 14 s on 4 vCPUs (AMD EPYC).", "Together these used 59 vCPU-minutes."]}}